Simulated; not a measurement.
{"material": "amorphous SiO₂/largely crystalline HfO₂ with an oxide layer of 50% Al and 50% P", "family": "dipole layers between amorphous silica and largely crystalline hafnia", "design": {"dopant": "P", "codopant": "Al", "share": 50}, "added_cations_1e14_per_cm2": {"Al": 3.63, "P": 3.63}, "method": "Learned potentials made this structure. NEP89 quenched the two films, and PET-MAD relaxed them, and then, with every mass set to 25 u, melted the middle of the stack at 5000 K, held it at 3200 K for 4.5 ps, cooled it to 1400 K in 9 ps and then to 100 K, and relaxed it. r²SCAN at 500 eV (PAW, Γ point, dipole correction) then relaxed it for up to 12 steps, towards 0.12 eV/Å. Atoms tagged 0 stayed where the potentials put them, and those tagged 2 moved as one body. The undoped stacks' and crystalline oxides' values were calculated beforehand in the DFT code, with the same PAW files. A threshold shift is the vacuum step of a blank, which is the same stack with a layer of HfO₂, less this stack's. In trials with P alone, no chain of bonds joined the silica to the hafnia in 3 of 16 cells. The shift of such a cell is that of two separate faces with the oxide between them, and not of a bonded gate stack.", "check_against_measurements": "This method missed its check: for six elements, differences between mean shifts were 0.32 V off, where 0.25 was allowed and predicting no change gives 0.44. That supports a large change's direction, and not its size. The other quantities are unchecked. Measured with Al alone, in other stacks: +40 mV for each 10¹⁴/cm² (Suarez-Segovia et al., IEEE Electron Device Letters), and +0.12 V for 0.56 nm of its oxide (Zheng et al., IEEE Transactions on Electron Devices, 2022). No measured shift was compared for P.", "limits": "There is no silicon channel, gate metal or fixed charge, and the layer was put at the interface by hand. The potentials have no explicit long-range electrostatics. PET-MAD's energies favour large dipoles more than r²SCAN's do, so it probably exaggerates differences between layers. The slab's free faces can set its gap. The melt's height is fixed by an assumed volume for each oxide, which the added thickness mostly repeats.", "note": "This is one small glass. Its step scatters from glass to glass by 0.6 to 1.2 V, depending on the layer, so only the mean of many is a prediction. A state's shares are as the DFT code divides it among the atoms, and another division would give other shares.", "zero_of_the_shifts": "The blank only adds HfO₂ to HfO₂, which should shift nothing, yet its vacuum step lies 0.26 ± 0.05 V from that of the stack with no layer, for an unknown cause. So the zero of these shifts is unsure by about that much, and those from the blank were mostly more negative than the measured ones. This layer's mean shift is negative from the blank and positive from the stack with no layer, so the calculation doesn't show which way it moves a threshold.", "threshold_shift_of_all_cells_V": {"mean": -0.025, "standard_error": 0.11, "cells": 124, "mean_from_the_stack_with_no_layer": 0.246}, "r2SCAN": {"vacuum_step_hafnia_less_silica_eV": -1.847, "slab_gap_eV": 3.962, "highest_filled_state_shares": {"O": 0.96, "Si": 0.04, "Hf": 0.0, "Al": 0.0, "P": 0.0}, "lowest_empty_state_shares": {"O": 0.39, "Si": 0.0, "Hf": 0.61, "Al": 0.0, "P": 0.0}, "threshold_shift_V": 0.841, "largest_force_left_eV_per_angstrom": 0.076, "dopants": {"Al": {"effective_coordination_number": 4.01, "oxygen_bond_angstrom": 1.766, "share_of_its_oxygens_on_Si": 0.24, "share_of_its_oxygens_on_Hf": 0.53}, "P": {"effective_coordination_number": 3.97, "oxygen_bond_angstrom": 1.536, "share_of_its_oxygens_on_Si": 0.19, "share_of_its_oxygens_on_Hf": 0.5}}, "Si_O_Si_bridges": 45, "oxygens_on_one_Si": 7, "O_O_bonds": 0}, "structure_from_the_learned_potentials": {"cell_angstrom": [10.5, 10.5, 29.0], "elements": "O Si O Si O O O O O O Si O Si O O O O Si O Si O O O Si O O Si O O O O Si Si Si O O Si O Si O O O O O O O Si Si Si O Si O Si Si O Si O O O O Si O Si Si O O O O O O Si O O Hf O O Hf Hf Hf Hf O Hf O O Hf O Hf Hf Hf Hf O Hf O O O Hf O O Hf Hf O O O O O O O O O O O Hf Hf O O O O O Hf O Hf Hf O Hf Hf O O O Hf O O O O O O O Hf O O O O O O O O O Al O P O Al P P O O O O O O Al O P Al O O O O O", "tags": "011100111010010010100100011001100000111000110001110100000111101111111011211212222112122221111221122112222122121211212221211211122221121111121211111111111111111111111111", "positions_angstrom": [[3.092, 1.121, 7.422], [8.978, 10.076, 12.403], [5.255, 6.239, 9.669], [6.37, 9.629, 10.73], [2.183, 6.984, 5.631], [3.866, 6.94, 7.672], [1.671, 2.526, 8.867], [7.552, 10.212, 11.681], [2.287, 0.682, 12.077], [9.058, 6.115, 8.34], [1.236, 10.222, 11.252], [5.565, 9.463, 7.264], [1.804, 0.98, 8.388], [10.458, 7.335, 10.288], [3.583, 2.873, 5.608], [0.832, 9.074, 6.27], [0.419, 4.798, 9.376], [8.568, 6.41, 6.83], [1.674, 10.466, 9.67], [7.041, 9.083, 7.825], [3.903, 4.361, 7.905], [9.311, 8.514, 12.575], [1.005, 6.893, 7.943], [4.42, 4.039, 6.391], [9.868, 6.897, 5.94], [5.529, 8.388, 11.289], [5.611, 1.956, 10.725], [9.535, 0.22, 5.261], [8.294, 2.97, 7.891], [9.738, 2.472, 9.938], [1.265, 8.697, 11.779], [8.001, 0.454, 5.794], [0.483, 0.132, 5.996], [3.167, 1.306, 5.817], [6.786, 10.088, 5.056], [8.024, 4.979, 6.207], [3.122, 3.732, 10.999], [7.135, 6.382, 11.614], [8.309, 5.292, 11.868], [7.524, 7.674, 7.072], [7.779, 2.079, 5.616], [0.487, 0.898, 7.443], [7.106, 9.045, 9.407], [9.741, 6.022, 12.155], [7.997, 10.326, 7.323], [5.934, 3.531, 6.598], [3.774, 6.914, 6.027], [8.273, 3.076, 9.539], [0.632, 3.285, 9.822], [10.223, 0.273, 11.631], [7.532, 3.424, 6.539], [4.27, 2.794, 10.296], [3.947, 5.738, 8.778], [5.308, 9.598, 5.667], [4.627, 8.132, 5.316], [0.841, 7.464, 6.419], [4.285, 0.281, 5.249], [6.921, 2.253, 9.833], [5.341, 0.36, 10.495], [3.823, 1.251, 14.09], [2.61, 1.864, 13.113], [4.343, 5.45, 5.563], [10.486, 6.309, 9.066], [5.612, 6.756, 11.191], [8.223, 4.395, 10.494], [0.809, 7.137, 13.682], [1.528, 3.327, 11.178], [3.078, 5.132, 10.119], [5.964, 2.31, 12.237], [1.712, 0.873, 5.185], [10.495, 7.528, 11.966], [8.111, 4.436, 13.238], [3.762, 3.084, 21.937], [8.718, 8.363, 16.921], [5.197, 4.904, 16.875], [8.962, 8.33, 23.892], [9.085, 9.954, 19.827], [10.259, 3.079, 23.52], [2.348, 8.331, 22.419], [5.011, 3.079, 23.521], [6.482, 10.079, 22.129], [4.278, 10.007, 15.238], [6.283, 0.557, 14.345], [9.011, 6.578, 21.934], [1.658, 8.511, 17.447], [8.962, 1.332, 23.891], [10.259, 6.578, 23.519], [10.26, 10.078, 23.52], [7.596, 1.329, 22.416], [1.194, 1.926, 18.455], [2.891, 8.341, 20.235], [3.761, 3.163, 19.822], [2.46, 1.488, 20.244], [9.011, 10.078, 21.934], [3.713, 8.332, 23.895], [2.902, 5.221, 16.594], [0.809, 1.71, 16.446], [3.712, 4.836, 23.896], [2.346, 4.832, 22.42], [6.705, 5.122, 18.584], [1.197, 6.444, 16.169], [0.903, 4.83, 23.942], [3.712, 1.332, 23.894], [8.962, 4.831, 23.892], [1.234, 6.581, 22.131], [5.607, 6.875, 19.255], [9.013, 3.08, 21.933], [6.156, 8.328, 23.94], [2.634, 9.216, 15.947], [6.484, 3.079, 22.131], [7.214, 2.948, 18.375], [5.01, 10.078, 23.521], [3.674, 10.242, 19.778], [7.891, 4.732, 20.133], [6.155, 1.329, 23.942], [4.883, 8.436, 14.365], [1.233, 3.08, 22.132], [1.234, 10.081, 22.132], [7.597, 4.829, 22.416], [7.751, 1.075, 20.143], [2.346, 1.331, 22.42], [3.734, 6.497, 19.854], [10.239, 1.05, 19.562], [7.596, 8.33, 22.417], [6.444, 0.947, 18.159], [2.814, 6.807, 18.01], [7.786, 8.44, 20.348], [3.762, 10.081, 21.936], [5.01, 6.579, 23.52], [6.483, 6.579, 22.129], [3.762, 6.582, 21.936], [5.073, 4.596, 19.568], [2.208, 10.232, 18.363], [0.904, 8.33, 23.944], [5.559, 3.395, 14.938], [4.897, 1.525, 19.365], [8.791, 2.908, 19.715], [2.612, 4.88, 20.338], [7.578, 7.048, 17.828], [0.904, 1.329, 23.944], [3.524, 5.974, 15.018], [6.155, 4.828, 23.942], [5.42, 9.568, 19.1], [5.188, 0.347, 16.771], [10.196, 8.781, 18.338], [10.372, 3.393, 18.675], [8.784, 4.664, 14.799], [7.516, 4.523, 16.104], [7.656, 0.238, 15.014], [7.669, 9.245, 15.442], [6.64, 8.278, 19.038], [0.272, 7.038, 15.078], [6.059, 4.685, 15.58], [8.755, 0.351, 13.893], [3.368, 3.24, 12.626], [9.981, 3.43, 15.156], [2.722, 3.313, 18.106], [6.1, 5.892, 14.676], [10.496, 8.426, 15.785], [4.677, 6.754, 13.973], [1.243, 2.053, 14.009], [0.829, 2.763, 15.335], [5.443, 2.076, 13.812], [9.392, 6.324, 15.226], [4.599, 6.233, 12.321], [1.899, 3.807, 15.592], [7.859, 1.131, 16.211], [7.776, 9.726, 18.157]]}, "structure_after_r2SCAN": {"cell_angstrom": [10.5, 10.5, 29.0], "elements": "O Si O Si O O O O O O Si O Si O O O O Si O Si O O O Si O O Si O O O O Si Si Si O O Si O Si O O O O O O O Si Si Si O Si O Si Si O Si O O O O Si O Si Si O O O O O O Si O O Hf O O Hf Hf Hf Hf O Hf O O Hf O Hf Hf Hf Hf O Hf O O O Hf O O Hf Hf O O O O O O O O O O O Hf Hf O O O O O Hf O Hf Hf O Hf Hf O O O Hf O O O O O O O Hf O O O O O O O O O Al O P O Al P P O O O O O O Al O P Al O O O O O", "tags": "011100111010010010100100011001100000111000110001110100000111101111111011211212222112122221111221122112222122121211212221211211122221121111121211111111111111111111111111", "positions_angstrom": [[3.092, 1.121, 7.422], [9.013, 10.044, 12.315], [5.287, 6.205, 9.62], [6.355, 9.611, 10.705], [2.183, 6.984, 5.631], [3.866, 6.94, 7.672], [1.657, 2.5, 8.915], [7.561, 10.154, 11.645], [2.322, 0.65, 11.967], [9.058, 6.115, 8.34], [1.27, 10.163, 11.174], [5.565, 9.463, 7.264], [1.804, 0.98, 8.388], [10.474, 7.34, 10.257], [3.583, 2.873, 5.608], [0.832, 9.074, 6.27], [0.414, 4.786, 9.361], [8.568, 6.41, 6.83], [1.706, 10.396, 9.602], [7.041, 9.083, 7.825], [3.903, 4.361, 7.905], [9.372, 8.498, 12.579], [1.005, 6.893, 7.943], [4.42, 4.039, 6.391], [9.868, 6.897, 5.94], [5.488, 8.378, 11.24], [5.591, 1.948, 10.655], [9.535, 0.22, 5.261], [8.294, 2.97, 7.891], [9.713, 2.479, 9.971], [1.314, 8.658, 11.75], [8.001, 0.454, 5.794], [0.483, 0.132, 5.996], [3.167, 1.306, 5.817], [6.786, 10.088, 5.056], [8.024, 4.979, 6.207], [3.117, 3.734, 10.958], [7.147, 6.421, 11.561], [8.285, 5.293, 11.798], [7.524, 7.674, 7.072], [7.779, 2.079, 5.616], [0.487, 0.898, 7.443], [7.107, 9.023, 9.401], [9.723, 5.998, 12.079], [7.997, 10.326, 7.323], [5.934, 3.531, 6.598], [3.774, 6.914, 6.027], [8.25, 3.057, 9.523], [0.608, 3.282, 9.839], [10.246, 0.211, 11.507], [7.532, 3.424, 6.539], [4.243, 2.781, 10.234], [3.947, 5.738, 8.778], [5.308, 9.598, 5.667], [4.627, 8.132, 5.316], [0.841, 7.464, 6.419], [4.285, 0.281, 5.249], [6.898, 2.22, 9.76], [5.327, 0.345, 10.481], [3.824, 1.226, 13.987], [2.62, 1.838, 12.995], [4.343, 5.45, 5.563], [10.489, 6.297, 9.049], [5.622, 6.751, 11.127], [8.156, 4.396, 10.435], [0.874, 6.996, 13.536], [1.517, 3.361, 11.187], [3.074, 5.147, 10.108], [5.977, 2.337, 12.147], [1.712, 0.873, 5.185], [10.524, 7.495, 11.922], [8.081, 4.419, 13.153], [3.886, 2.995, 21.681], [8.799, 8.271, 16.668], [5.214, 4.855, 16.738], [9.087, 8.241, 23.635], [9.186, 9.86, 19.569], [10.384, 2.99, 23.264], [2.472, 8.242, 22.163], [5.136, 2.99, 23.265], [6.607, 9.99, 21.873], [4.321, 9.951, 15.066], [6.309, 0.529, 14.188], [9.136, 6.489, 21.678], [1.736, 8.417, 17.261], [9.086, 1.243, 23.635], [10.383, 6.49, 23.263], [10.385, 9.989, 23.264], [7.72, 1.24, 22.16], [1.29, 1.843, 18.238], [2.987, 8.259, 19.989], [3.878, 3.087, 19.574], [2.559, 1.416, 20.001], [9.136, 9.989, 21.678], [3.838, 8.243, 23.639], [2.94, 5.129, 16.432], [0.819, 1.656, 16.249], [3.837, 4.747, 23.639], [2.471, 4.743, 22.164], [6.823, 5.046, 18.367], [1.206, 6.358, 16.035], [1.028, 4.74, 23.686], [3.837, 1.244, 23.638], [9.087, 4.742, 23.636], [1.358, 6.492, 21.874], [5.724, 6.794, 19.034], [9.137, 2.991, 21.677], [6.28, 8.24, 23.683], [2.712, 9.089, 15.758], [6.609, 2.99, 21.875], [7.323, 2.871, 18.166], [5.135, 9.99, 23.264], [3.78, 10.165, 19.525], [8.013, 4.651, 19.904], [6.279, 1.24, 23.686], [4.986, 8.384, 14.246], [1.358, 2.991, 21.876], [1.358, 9.992, 21.875], [7.722, 4.74, 22.16], [7.848, 0.982, 19.891], [2.47, 1.242, 22.164], [3.849, 6.41, 19.612], [10.322, 0.98, 19.326], [7.72, 8.241, 22.16], [6.553, 0.864, 17.941], [2.914, 6.732, 17.793], [7.902, 8.352, 20.098], [3.886, 9.992, 21.68], [5.134, 6.49, 23.264], [6.607, 6.49, 21.873], [3.887, 6.493, 21.679], [5.198, 4.516, 19.378], [2.288, 10.159, 18.136], [1.029, 8.241, 23.687], [5.608, 3.339, 14.841], [4.988, 1.442, 19.129], [8.905, 2.821, 19.477], [2.718, 4.795, 20.082], [7.678, 6.966, 17.602], [1.029, 1.24, 23.688], [3.55, 5.92, 14.877], [6.279, 4.739, 23.686], [5.538, 9.48, 18.905], [5.225, 0.24, 16.609], [10.271, 8.688, 18.101], [10.497, 3.332, 18.464], [8.798, 4.657, 14.685], [7.537, 4.512, 16.0], [7.684, 0.218, 14.85], [7.736, 9.222, 15.242], [6.75, 8.192, 18.791], [0.329, 6.977, 14.93], [6.079, 4.646, 15.453], [8.8, 0.391, 13.766], [3.392, 3.223, 12.567], [9.988, 3.418, 15.011], [2.825, 3.22, 17.862], [6.12, 5.85, 14.556], [10.603, 8.397, 15.559], [4.709, 6.718, 13.864], [1.211, 2.011, 13.828], [0.828, 2.727, 15.155], [5.44, 2.048, 13.7], [9.409, 6.33, 15.102], [4.607, 6.183, 12.228], [1.918, 3.75, 15.386], [7.862, 1.098, 16.064], [7.867, 9.634, 17.914]]}, "run_times": ["melt and quench of 2 cells with the learned potential PET-MAD, 64 runs (168 atoms): 2,604 to 7,128 s each on 4 vCPUs (AMD EPYC, Intel Xeon).", "r²SCAN relaxation, 127 runs (168 atoms): 114 to 1,436 s each on 16 vCPUs (AMD EPYC, Intel Xeon).", "HSE06 single point, 4 runs (168 atoms): 409 to 771 s each on 16 vCPUs (AMD EPYC, Intel Xeon)."]}